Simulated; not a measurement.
{"formula": "Cs4Zn2PbGe", "space_group": "Amm2", "property": "Bader charges", "method": {"name": "r²SCAN, with Bader's analysis of the density", "program": "our DFT code", "known_error": "In our tests on over 100 crystals, our DFT code's and VASP's mean charges of an element differed by 0.01 e in the median, and by about 0.3 e at most, in perchlorates, where our DFT code's match a calculation with all the electrons."}, "notes": ["A Bader charge is not an oxidation state: in a salt it's usually smaller, and in an alloy it also counts how the atoms share the space.", "Our own script averages the atoms' charges, and gives any maximum of the density on a bond between two like atoms of a non-metal or metalloid to those atoms.", "The values leave out spin–orbit coupling."], "caution": "The crystal's structure or ground state is in some doubt; see the notes after the results.", "values": {"mean_charges_e": {"Cs": 0.67, "Zn": -0.2, "Pb": -1.14, "Ge": -1.12}, "mean_basin_volumes_Å3": {"Cs": 43.3, "Zn": 30.9, "Pb": 55.7, "Ge": 44.6}}, "structure": {"cell": {"a": 6.903, "b": 11.941, "c": 8.133}, "sites": [["Cs", "4d", 0, 0.1613, 0], ["Cs", "4e", 0.5, 0.1689, 0.3134], ["Zn", "4c", 0.2752, 0, 0.6793], ["Pb", "2a", 0, 0, 0.4502], ["Ge", "2b", 0.5, 0, 0.9025]], "relaxed_in": "r²SCAN", "starting_structure": "a calculated one from the Open Quantum Materials Database"}, "ground_state": {"method": "r²SCAN", "program": "our DFT code", "energy_above_hull_meV_per_atom": 0, "magnetic_order": "none"}, "notes_on_the_results": {"notes": ["The remaining notes are on the crystal's structure and ground state.", "Spin–orbit coupling narrows the gap in r²SCAN little, if at all. In our tests on such compounds of Pb, Bi or Po, that gap was typically 20 to 30% narrower than HSE06's, which may itself be too wide."]}, "run_times": {"this_property": ["Our DFT code, r²SCAN single point with Bader charges (8 atoms, 128 k-points): 38 s on 4 vCPUs (Intel Xeon)."]}}